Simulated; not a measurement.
{"formula": "K3InW2O9", "space_group": "P-3m1", "property": "refractive index and optical absorption", "method": {"name": "r²SCAN by independent particles, moved to HSE06's gap, without excitons, local fields, phonons or spin–orbit coupling", "program": "dft", "known_error": "In our tests on 54 crystals with direct gaps over 1.2 eV, it missed the refractive index measured below the gap by 3% on average, while Abbe numbers were about a quarter too high, and absorption near the edge was often only half the measured."}, "notes": ["If p, d or f levels of W form a band edge, spin–orbit coupling mixes them, which can brighten a weak or forbidden transition, though not one that parity forbids, and can shrink the spread between polarisations.", "The onsets share the error of HSE06's gap. In our tests on 25 oxides of early transition metals to which it gave 2 to 4 eV, HSE06 missed the measured gap, mostly an edge of absorption, by 0.4 eV on average, and was usually too wide.", "The remaining notes are on the crystal's structure and ground state.", "The gap in r²SCAN is typically 20 to 30% too narrow, by our tests.", "With spin–orbit coupling a gap in r²SCAN is usually too narrow, so it needn't be nearer the real one than the gap without."], "caution": "Some of these results are doubtful; see the notes after them.", "structure": {"cell": {"a": 5.657, "c": 6.966}, "sites": [["K", "1a", 0, 0, 0], ["K", "2d", "1/3", "2/3", 0.332], ["In", "1b", 0, 0, 0.5], ["W", "2d", "1/3", "2/3", 0.8303], ["O", "3e", 0.5, 0, 0], ["O", "6i", 0.1757, 0.8243, 0.6836]], "relaxed_in": "r²SCAN", "starting_structure": "a calculated one from the Alexandria database"}, "values": {"refractive_index_at_long_wavelengths": 2.13, "electronic_permittivity": 4.53, "refractive_index_at_589_nm": 2.21, "refractive_index_at_589_nm_by_polarisation": {"across c": 2.22, "along c": 2.18}, "birefringence_at_long_wavelengths": 0.027, "birefringence_at_589_nm": 0.032, "abbe_number": 20, "onset_of_direct_absorption_at_1_per_μm_eV": 3.94, "onset_above_band_gap_eV": 0.31, "onset_of_direct_absorption_at_10_per_μm_eV": 4.63, "direct_absorption_at_589_nm_per_μm": 0, "efficiency_of_an_ideal_solar_cell_0.5_μm_thick_by_direct_absorption_percent": 0.1}, "ground_state": {"method": "r²SCAN", "program": "dft", "energy_above_hull_meV_per_atom": 25, "magnetic_order": "none"}, "notes_on_the_results": {"notes": ["Every transition is moved up by 0.97 eV, which makes the least direct gap 3.77 eV, as in HSE06. The band gap in HSE06 is 3.63 eV, and without phonons nothing is absorbed between the two.", "The transition across r²SCAN's least direct gap, at Γ, is forbidden or nearly so: its Kane energy 2|p|²/m is under 0.01 eV. The first transition at that point whose mean Kane energy is 1 eV or more lies 0.75 eV higher.", "Some polarisation reaches 1 per μm at 3.92 eV, and at 4.42 eV all of them do, a spread of 0.50 eV. By axis, it is first reached at 3.92 eV across c and 4.42 eV along c.", "Up to 11 eV, the mean ε₂, smoothed by 0.1 eV, has 5 peaks, of which the lowest in energy and the most prominent are 0.62 at 4.1 eV, 7.7 at 5.5 eV, 6.8 at 6.3 eV and 3.4 at 9.3 eV.", "Spin–orbit coupling, which is left out, narrows the least direct gap by 0.10 eV, and may move the onsets by as much."]}, "run_times": {"this_property": ["HSE06 single point with band energies (15 atoms, 4×4×4 k-mesh, bands at 1 k-point): 13 s on 16 vCPUs (Intel Xeon).", "r²SCAN single point with independent-particle optics (15 atoms, 100 k-points, 114 bands, k·p interpolation between the k-points): 50 s on 4 vCPUs (Intel Xeon).", "r²SCAN single point with independent-particle optics (15 atoms, 100 k-points, 1 k-point for the optics, 34 empty bands): 16 s on 4 vCPUs (Intel Xeon).", "Together these used 7.9 vCPU-minutes."]}}